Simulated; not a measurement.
{"material": "amorphous Tm₀.₉Mg₀.₁O₁.₄₅ on 4H-SiC", "family": "amorphous insulators on GaN and silicon carbide", "design": {"channel": "4H-SiC", "host": "Tm", "guest": "Mg", "share": 0.1, "nitrogen": 0}, "what": "one cell of amorphous Tm₀.₉Mg₀.₁O₁.₄₅", "formula": "Mg4Tm36O58", "method": "Quenched from the melt with the learned potential PET-MAD, which also gave the vibrations, and relaxed with its cell in r²SCAN (our DFT code). The gap with vibrations is from one snapshot, so its difference from the gap at rest is noisy. A gap is at Γ. It passes over one filled level for every 20 anions, and up to as many empty ones that are spread over fewer than ten atoms. The optical permittivity is from r²SCAN in VASP.", "check_against_measurements": {"summary": "Barriers for holes were compared with 18 photoemission values from three groups, mostly of simple oxides on GaN. A change of insulator within one group's values was 0.63 eV off, against 1.03 eV for predicting no change, but among the metal oxides alone it was hardly better than predicting no change. Barriers for electrons failed the same check (1.6 eV off, no better than no change), and oxynitrides, the interface's own dipole and the other properties are unchecked.", "properties": {"barrier for holes": {"bar": "missed, with an error in a change of 0.63 eV, where 0.5 was allowed and predicting no change gives 1.03", "least_change_taken_as_resolved": "0.65 eV"}}, "failed": {"barrier for electrons": "an error in a change of 1.63 eV, against a bar of 0.50 and 1.60 for predicting no change"}}, "known_limit": "Against 12 measured cases on GaN and SiC, ten of this method's conduction edges were within about 0.8 eV, as often high as low. MgO's was about 3 eV too low, and that of an oxide of Al and Ti 1.5 eV too high. So a change in the barrier for electrons between insulators was no better than predicting none. Where our DFT code holds a lanthanide's 4f shell in the core, it uses pslibrary's PAW files with an added f projector. That projector was set by agreement with VASP, so a repeat in VASP isn't wholly independent.", "caveats": ["The learned potential treated Tm as Lu. DFT has Tm with its 4f shell in the core, so the edges leave out any 4f levels.", "By our own rule, a cell is partly crystallised if its cations' strongest Bragg peak is over half a perfect crystal's. Glassy ones have 0.15 to 0.4 of it, and some lie between.", "The hybrid's gaps of these glasses can miss those of real films by about 2 eV either way. Silica's is 9.9 eV against a measured 8.9 (Afanas'ev and Stesmans, 2000), and MgO's barriers on GaN are 2.3 eV for holes and 0.1 for electrons, against a measured 1.2 and 2.8 (Supardan and colleagues, 2019)."], "quench_ps": 15.3, "partly_crystallised": true, "density_g_cm3": 8.496, "optical_permittivity_zz": 3.632, "gap_ev": {"r2scan": 3.924, "hse06": 4.932, "dielectric_dependent_pbe0": 5.899, "dielectric_dependent_pbe0_with_vibrations": 5.762}, "cations": {"Mg": {"anions_around": 5.25, "median_bond_angstrom": 2.081}, "Tm": {"anions_around": 6.167, "median_bond_angstrom": 2.242}}, "largest_force_left_ev_angstrom": 0.02, "structure_from_learned_potential": {"lattice_angstrom": [[11.136, 0.0, 0.0], [0.0, 11.136, 0.0], [0.0, 0.0, 11.136]], "sites_fractional": [["O", 0.012, 0.4578, 0.4701], ["Tm", 0.1011, 0.1156, 0.7557], ["Tm", 0.0658, 0.6101, 0.0516], ["O", 0.3619, 0.9512, 0.3217], ["Tm", 0.5247, 0.674, 0.018], ["Tm", 0.2733, 0.1275, 0.0671], ["O", 0.6888, 0.8344, 0.8101], ["O", 0.2391, 0.274, 0.733], ["Tm", 0.6094, 0.4747, 0.3115], ["O", 0.9248, 0.5394, 0.9268], ["O", 0.6601, 0.5614, 0.9237], ["O", 0.5458, 0.6531, 0.3433], ["O", 0.551, 0.1267, 0.3941], ["O", 0.5461, 0.3389, 0.8216], ["Tm", 0.9216, 0.3852, 0.7823], ["Tm", 0.1442, 0.6048, 0.427], ["O", 0.8376, 0.5608, 0.6928], ["O", 0.9921, 0.0211, 0.6025], ["O", 0.4232, 0.2172, 0.1731], ["Tm", 0.302, 0.8616, 0.99], ["Tm", 0.8931, 0.1512, 0.98], ["Tm", 0.8352, 0.9467, 0.7382], ["O", 0.7507, 0.0638, 0.8811], ["O", 0.0397, 0.7179, 0.5476], ["O", 0.3113, 0.6956, 0.3755], ["Tm", 0.7022, 0.7311, 0.4177], ["O", 0.6206, 0.8829, 0.3111], ["O", 0.7698, 0.3367, 0.6591], ["O", 0.8951, 0.2545, 0.1529], ["Tm", 0.8189, 0.4695, 0.5112], ["O", 0.2736, 0.2087, 0.4681], ["Tm", 0.6705, 0.997, 0.4755], ["O", 0.169, 0.954, 0.1217], ["Tm", 0.503, 0.0449, 0.2218], ["O", 0.1504, 0.7512, 0.9462], ["O", 0.4247, 0.4455, 0.345], ["O", 0.6716, 0.0629, 0.1272], ["Tm", 0.0217, 0.886, 0.9873], ["Mg", 0.137, 0.0842, 0.4987], ["O", 0.0337, 0.1975, 0.4044], ["Tm", 0.9594, 0.8731, 0.4751], ["Tm", 0.1939, 0.3806, 0.8908], ["Tm", 0.0369, 0.0753, 0.2473], ["O", 0.9218, 0.0052, 0.109], ["Tm", 0.5046, 0.342, 0.0251], ["Tm", 0.7765, 0.8988, 0.1819], ["O", 0.8272, 0.0564, 0.3628], ["Tm", 0.4322, 0.5767, 0.4979], ["O", 0.7851, 0.5756, 0.3478], ["O", 0.2595, 0.0454, 0.6372], ["Tm", 0.816, 0.4251, 0.0544], ["Tm", 0.7941, 0.7034, 0.9214], ["O", 0.9472, 0.5011, 0.1713], ["O", 0.5296, 0.0539, 0.7843], ["O", 0.7936, 0.3036, 0.9072], ["O", 0.4301, 0.0039, 0.0473], ["Tm", 0.315, 0.5683, 0.2038], ["Tm", 0.1603, 0.3615, 0.5834], ["O", 0.3409, 0.2647, 0.9506], ["Tm", 0.3645, 0.1446, 0.7912], ["O", 0.9778, 0.0224, 0.8614], ["O", 0.2384, 0.0395, 0.8914], ["Tm", 0.5278, 0.8186, 0.714], ["O", 0.2617, 0.5171, 0.5508], ["Mg", 0.4505, 0.794, 0.3082], ["O", 0.378, 0.7491, 0.1371], ["Tm", 0.3891, 0.0436, 0.4892], ["Tm", 0.5987, 0.9633, 0.9471], ["Tm", 0.0133, 0.36, 0.2908], ["Mg", 0.2104, 0.8464, 0.2725], ["Tm", 0.0071, 0.6488, 0.7211], ["Tm", 0.6348, 0.4936, 0.7296], ["O", 0.7794, 0.8475, 0.5577], ["O", 0.6222, 0.4926, 0.5154], ["O", 0.512, 0.9071, 0.5466], ["O", 0.7451, 0.0894, 0.6257], ["Tm", 0.6736, 0.2012, 0.7694], ["O", 0.6619, 0.3583, 0.1576], ["O", 0.2186, 0.5021, 0.0407], ["Tm", 0.7424, 0.2019, 0.2547], ["O", 0.8047, 0.3177, 0.3931], ["O", 0.1059, 0.6883, 0.24], ["O", 0.1591, 0.2154, 0.195], ["O", 0.9054, 0.7514, 0.0786], ["Mg", 0.918, 0.6579, 0.248], ["O", 0.4539, 0.8028, 0.8911], ["O", 0.6644, 0.8001, 0.0536], ["O", 0.0951, 0.479, 0.7497], ["O", 0.9318, 0.7925, 0.8205], ["Tm", 0.8818, 0.1889, 0.5277], ["O", 0.006, 0.2587, 0.6553], ["O", 0.472, 0.5096, 0.1036], ["Tm", 0.3082, 0.2978, 0.3088], ["O", 0.5144, 0.6372, 0.6709], ["O", 0.1074, 0.9528, 0.3774], ["O", 0.1868, 0.4478, 0.3008], ["O", 0.8591, 0.801, 0.3257], ["O", 0.0436, 0.2631, 0.9046]]}, "structure_after_r2scan": {"lattice_angstrom": [[11.308, -0.011, -0.263], [-0.011, 11.16, -0.08], [-0.263, -0.08, 11.014]], "sites_fractional": [["O", 0.0226, 0.4562, 0.4518], ["Tm", 0.0939, 0.1172, 0.7551], ["Tm", 0.0738, 0.6123, 0.0587], ["O", 0.3533, 0.9379, 0.2985], ["Tm", 0.5328, 0.6726, 0.0246], ["Tm", 0.2842, 0.1265, 0.0663], ["O", 0.6839, 0.8395, 0.8139], ["O", 0.2385, 0.2728, 0.7337], ["Tm", 0.6246, 0.4632, 0.3038], ["O", 0.9359, 0.5466, 0.9251], ["O", 0.6754, 0.565, 0.9318], ["O", 0.5452, 0.6449, 0.3197], ["O", 0.4842, 0.1126, 0.4225], ["O", 0.5585, 0.3509, 0.8262], ["Tm", 0.9303, 0.3876, 0.7737], ["Tm", 0.1535, 0.6057, 0.4286], ["O", 0.8575, 0.5578, 0.6906], ["O", 0.9714, 0.0263, 0.6017], ["O", 0.4311, 0.2187, 0.177], ["Tm", 0.301, 0.8548, 0.9863], ["Tm", 0.9018, 0.1601, 0.9751], ["Tm", 0.8249, 0.9501, 0.7381], ["O", 0.7506, 0.0698, 0.887], ["O", 0.0488, 0.7153, 0.5587], ["O", 0.3204, 0.6901, 0.3743], ["Tm", 0.6995, 0.7218, 0.4157], ["O", 0.609, 0.8824, 0.3151], ["O", 0.769, 0.3389, 0.651], ["O", 0.9118, 0.2741, 0.1363], ["Tm", 0.8336, 0.477, 0.5034], ["O", 0.2293, 0.2176, 0.466], ["Tm", 0.6355, 0.994, 0.4886], ["O", 0.1667, 0.946, 0.1176], ["Tm", 0.5045, 0.0459, 0.233], ["O", 0.1405, 0.7493, 0.9314], ["O", 0.4506, 0.4315, 0.3639], ["O", 0.6643, 0.0673, 0.1303], ["Tm", 0.0184, 0.888, 0.987], ["Mg", 0.1012, 0.1067, 0.5018], ["O", 0.983, 0.1862, 0.3716], ["Tm", 0.9613, 0.8676, 0.4874], ["Tm", 0.2019, 0.3796, 0.8925], ["Tm", 0.0613, 0.0667, 0.2412], ["O", 0.9174, 0.0167, 0.1193], ["Tm", 0.5142, 0.3343, 0.0242], ["Tm", 0.7713, 0.9109, 0.1975], ["O", 0.77, 0.0625, 0.3724], ["Tm", 0.4435, 0.578, 0.4956], ["O", 0.7906, 0.5765, 0.3327], ["O", 0.2359, 0.0453, 0.6374], ["Tm", 0.8234, 0.4356, 0.0477], ["Tm", 0.7962, 0.7125, 0.9257], ["O", 0.9613, 0.5051, 0.1718], ["O", 0.5278, 0.0654, 0.7932], ["O", 0.8062, 0.3112, 0.8969], ["O", 0.4293, 0.9969, 0.0537], ["Tm", 0.3379, 0.5566, 0.2066], ["Tm", 0.1652, 0.3689, 0.5859], ["O", 0.3477, 0.2582, 0.9477], ["Tm", 0.3551, 0.1329, 0.7838], ["O", 0.9756, 0.0256, 0.861], ["O", 0.2366, 0.0339, 0.8913], ["Tm", 0.5227, 0.8042, 0.7188], ["O", 0.2766, 0.5171, 0.5505], ["Mg", 0.4499, 0.7893, 0.2975], ["O", 0.3772, 0.7348, 0.1266], ["Tm", 0.3414, 0.0058, 0.4808], ["Tm", 0.5987, 0.9693, 0.9528], ["Tm", 0.0435, 0.3579, 0.2752], ["Mg", 0.2075, 0.8377, 0.2701], ["Tm", 0.0228, 0.6562, 0.7434], ["Tm", 0.6514, 0.4968, 0.7323], ["O", 0.7684, 0.8512, 0.5579], ["O", 0.6508, 0.5419, 0.5157], ["O", 0.4792, 0.886, 0.5483], ["O", 0.729, 0.092, 0.6294], ["Tm", 0.6715, 0.2064, 0.7734], ["O", 0.6766, 0.3514, 0.1449], ["O", 0.2248, 0.504, 0.045], ["Tm", 0.7752, 0.2044, 0.2408], ["O", 0.7631, 0.3268, 0.3921], ["O", 0.1026, 0.694, 0.25], ["O", 0.1745, 0.2105, 0.2], ["O", 0.9122, 0.757, 0.0809], ["Mg", 0.9201, 0.6637, 0.247], ["O", 0.454, 0.7989, 0.8942], ["O", 0.6688, 0.8049, 0.0591], ["O", 0.1038, 0.4792, 0.7508], ["O", 0.9232, 0.7994, 0.8196], ["Tm", 0.8507, 0.1906, 0.5234], ["O", 0.0058, 0.2592, 0.6348], ["O", 0.4875, 0.501, 0.1057], ["Tm", 0.3317, 0.2866, 0.3302], ["O", 0.5138, 0.6225, 0.6848], ["O", 0.117, 0.9545, 0.3925], ["O", 0.2136, 0.4442, 0.3013], ["O", 0.8595, 0.8042, 0.3329], ["O", 0.0515, 0.2635, 0.8973]]}, "run_times": ["r²SCAN and HSE06 on the channel's crystal in our DFT code (8 atoms): 8 s on 16 vCPUs (Intel Xeon).", "melt, quench and vibrations of the glass with PET-MAD, 6 runs (98 atoms): 1,657 to 2,097 s each on 4 vCPUs (AMD EPYC).", "r²SCAN relaxation of the glass in our DFT code, 6 runs (98 atoms): 132 to 425 s each on 16 vCPUs (AMD EPYC, Intel Xeon).", "levels of the glass in our DFT code, once with HSE06 and twice with dielectric-dependent PBE0, 6 runs (98 atoms): 225 to 449 s each on 16 vCPUs (AMD EPYC, Intel Xeon).", "melt and quench of the insulator on the channel with PET-MAD, 10 runs (273 atoms): 746 to 1,688 s each on 16 vCPUs (AMD EPYC, Intel Xeon).", "r²SCAN relaxation of the stack in our DFT code, 10 runs (369 atoms): 211 to 372 s each on 16 vCPUs (AMD EPYC, Intel Xeon)."]}